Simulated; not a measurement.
{"formula": "MgAl2O4", "space_group": "Fd-3m", "property": "the cohesive energy", "method": {"name": "diffusion Monte Carlo on cohesion, starting from the crystal as relaxed in r²SCAN", "program": "QMCPACK 4.4.0; Quantum ESPRESSO 7.5", "as_run": ["QMCPACK calculated the energy by diffusion Monte Carlo, with the nodes of LDA's orbitals, for the structure that r²SCAN relaxed, and moved no atom."], "by_quantity": ["cohesive energy: diffusion Monte Carlo"], "in_general": "Fixed-node diffusion Monte Carlo on LDA's orbitals with ccECP pseudopotentials, extrapolated from two supercells and two time steps, without vibrations or spin–orbit coupling. In our tests this set-up missed twelve simple crystals' measurements without zero-point energy (Goldzak et al., 2022) by 0.05 eV per atom on average and 0.12 at most. r²SCAN's average was 0.06. This set-up missed some compounds of Ti or later groups' metals by up to 0.8. Quantum ESPRESSO gives the crystal's orbitals and size corrections, and QMCPACK its energy. The free atoms are QMCPACK's on PySCF's orbitals, or PySCF's alone for H, Li, Be, Na and Mg. Our own scripts extrapolate the energies.", "caveats": ["The error is that of the walks' statistics and of the extrapolation from two supercells to an endless crystal, with an allowance for the fixed nodes and the pseudopotentials. That allowance, 0.06 eV per atom, mostly cancels between two forms of one formula. But a run scatters by about 0.02, or about its statistical error where that is larger, and such scatter doesn't cancel."]}, "notes": ["QMCPACK calculated the energy by diffusion Monte Carlo, with the nodes of LDA's orbitals, for the structure that r²SCAN relaxed, and moved no atom.", "The error is that of the walks' statistics and of the extrapolation from two supercells to an endless crystal, with an allowance for the fixed nodes and the pseudopotentials. That allowance, 0.06 eV per atom, mostly cancels between two forms of one formula. But a run scatters by about 0.02, or about its statistical error where that is larger, and such scatter doesn't cancel. The statistical error is a chosen aim, which longer walks would lower."], "values": {"cohesive_energy_by_diffusion_Monte_Carlo_in_eV_per_atom": 6.11, "correction_by_diffusion_Monte_Carlo_to_the_cohesive_energy_in_eV_per_atom": -0.04}, "structure": {"origin_choice": 2, "cell": {"a": 8.084}, "sites": [["Mg", "8a", 0.125, 0.125, 0.125], ["Al", "16d", 0.5, 0.5, 0.5], ["O", "32e", 0.2636, 0.2636, 0.2636]], "relaxed_in": "r²SCAN", "starting_structure": "a measured one from the Crystallography Open Database"}, "notes_on_the_results": {"notes": ["Cohesive energy by diffusion Monte Carlo: 6.11 ± 0.07 eV per atom, from free atoms with the same pseudopotentials, without zero-point motion.", "r²SCAN itself gives 6.15 eV per atom, so the correction by diffusion Monte Carlo is −0.04 ± 0.07.", "The walks were in supercells of 14 and 56 atoms at a time step of 0.025 Ha⁻¹, and in the smaller at 0.05 too. Their cohesive energies were first corrected in LDA, by +0.009 and −0.002 eV per atom for their k-points, and by −0.519 and −0.130 for their size, after Kwee, Zhang and Krakauer (2008). The extrapolation to an endless crystal then changes the larger's by +0.023, and that to no time step by −0.068. The walks' statistics alone give an error of 0.014. In our tests this set-up bound four binary compounds of Mg or Al too weakly, by 0.05 to 0.12 eV per atom, so the cohesive energy of MgAl₂O₄ may be too low by about that much."], "on_the_method": {"caveats": ["The walks' statistics alone give an error of 0.014. In our tests this set-up bound four binary compounds of Mg or Al too weakly, by 0.05 to 0.12 eV per atom, so the cohesive energy of MgAl₂O₄ may be too low by about that much."], "uncertainty_of_the_calculation": {"cohesive energy": "0.07 eV per atom"}}}, "run_times": {"this_calculation": ["Quantum ESPRESSO, LDA ground states without and with the KZK finite-size correction (14 atoms, 96 k-points, 420 Ry cutoff): 96 s on 16 vCPUs (AMD EPYC)."]}}